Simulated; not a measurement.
{"formula": "SrAl2(PO4)2F2", "space_group": "P2_12_12_1", "property": "Seebeck coefficient against doping and temperature", "of": {"carriers": "electrons"}, "method": {"name": "Boltzmann equation at a constant relaxation time, on HSE06's bands with spin–orbit coupling, as our own script fitted them to its levels and r²SCAN's", "program": "The DFT code and BoltzTraP2 26.3.1", "known_error": "In our only tests with gaps over 1 eV in r²SCAN, on three oxides and TiCoSb, whose gaps reach 2.2 eV, it fell short of all 14 measured coefficients, typically by a third. Our checks add no k-points between the lines that a note describes, so a value can occasionally be off by several times what they show, above all where many bands cross near an edge, as in a supercell."}, "notes": ["Each mass is that of one parabolic band with as many electrons and the same conductivity or Seebeck coefficient.", "The values without an axis are for grains of all orientations side by side.", "While one sign of carrier conducts, the coefficient depends on how the relaxation time changes with energy, and not on its length. The second set of values has scattering in proportion to the density of states, which in doped crystals missed measurements by more, nearly always falling short, and sometimes had the wrong sign.", "The highest power factor is sought among the dopings of 10¹⁷ to 10²¹ per cm³ that give the coefficient the carriers' own sign, and leave the Fermi level within 0.5 eV of the gap.", "Doping only moves the Fermi level in the static crystal's bands, which is crude at 10²¹ per cm³. Phonon drag and polarons are left out, and whether the crystal can be so doped or so heated isn't calculated.", "The remaining notes are on the crystal's structure and ground state.", "The gap in r²SCAN is typically 20 to 30% too narrow, by our tests."], "structure": {"cell": {"a": 4.668, "b": 12.029, "c": 12.206}, "sites": [["Sr", "4a", 0.2473, 0.0042, 0.2633], ["Al", "4a", 0.0054, 0.1439, 0.5021], ["Al", "4a", 0.2475, 0.2499, 0.1067], ["P", "4a", 0.0278, 0.5345, 0.4993], ["P", "4a", 0.2459, 0.2599, 0.7165], ["O", "4a", 0.0118, 0.8058, 0.7188], ["O", "4a", 0.0324, 0.7936, 0.2933], ["O", "4a", 0.092, 0.1055, 0.0948], ["O", "4a", 0.0983, 0.6045, 0.6026], ["O", "4a", 0.1305, 0.6424, 0.1494], ["O", "4a", 0.1506, 0.1618, 0.644], ["O", "4a", 0.2003, 0.9518, 0.9593], ["O", "4a", 0.214, 0.5262, 0.9528], ["F", "4a", 0.0165, 0.2919, 0.9937], ["F", "4a", 0.2145, 0.2632, 0.4614]], "relaxed_in": "r²SCAN", "starting_structure": "a measured one from the Crystallography Open Database"}, "values": {"net_doping_per_cm3": [1e+18, 1e+19, 1e+20, 1e+21], "seebeck_coefficient_microvolt_per_K": {"300 K": [-432, -240, -87, -17], "600 K": [-526, -329, -149, -37], "900 K": [-578, -380, -192, -57]}, "seebeck_coefficient_with_scattering_by_density_of_states_microvolt_per_K": {"300 K": [-383, -193, -60, 1], "600 K": [-475, -280, -108, 5], "900 K": [-525, -328, -142, -1]}, "seebeck_coefficient_by_axis_microvolt_per_K": {"a": {"300 K": [-434, -242, -86, -29], "600 K": [-527, -330, -150, -59], "900 K": [-585, -388, -202, -87]}, "b": {"300 K": [-429, -238, -95, -4], "600 K": [-529, -333, -152, -9], "900 K": [-575, -378, -185, -16]}, "c": {"300 K": [-431, -239, -81, null], "600 K": [-520, -324, -143, null], "900 K": [-570, -373, -183, null]}}, "conductivity_over_relaxation_time_1e18_per_ohm_m_s": {"300 K": [0.045, 0.44, 4.3, 30], "600 K": [0.043, 0.43, 4.2, 29], "900 K": [0.041, 0.41, 4.0, 28]}, "conductivity_over_relaxation_time_by_axis_1e18_per_ohm_m_s": {"a": {"300 K": [0.054, 0.54, 5.2, 46], "600 K": [0.053, 0.52, 5.1, 45], "900 K": [0.051, 0.51, 5.0, 45]}, "b": {"300 K": [0.039, 0.39, 3.8, 22], "600 K": [0.039, 0.38, 3.9, 20], "900 K": [0.037, 0.37, 3.6, 19]}, "c": {"300 K": [0.041, 0.4, 3.8, null], "600 K": [0.038, 0.38, 3.6, null], "900 K": [0.035, 0.35, 3.4, null]}}, "fermi_level_above_the_conduction_band_bottom_eV": {"300 K": [-0.06, 0.0, 0.12, 0.48], "600 K": [-0.19, -0.06, 0.1, 0.47], "900 K": [-0.33, -0.15, 0.06, 0.45]}, "conductivity_mass_in_electron_masses": {"300 K": [0.63, 0.64, 0.66, 0.94], "600 K": [0.65, 0.66, 0.67, 0.98], "900 K": [0.68, 0.69, 0.71, 1.0]}, "seebeck_mass_in_electron_masses": {"300 K": [0.62, 0.62, 0.66, 0.57], "600 K": [0.64, 0.64, 0.65, 0.61], "900 K": [0.64, 0.64, 0.64, 0.64]}, "highest_power_factor_over_relaxation_time_1e10_W_per_m_K2_s": {"300 K": 3.4, "600 K": 9.3, "900 K": 15}, "doping_at_that_power_factor_per_cm3": {"300 K": 5e+19, "600 K": 1e+20, "900 K": 2e+20}, "seebeck_coefficient_at_that_power_factor_microvolt_per_K": {"300 K": -121, "600 K": -141, "900 K": -152}, "gap_of_these_bands_eV": 7.49}, "ground_state": {"method": "r²SCAN", "program": "dft", "energy_above_hull_meV_per_atom": 0, "magnetic_order": "none"}, "notes_on_the_results": {"notes": ["The bands are r²SCAN's, corrected by a fit to HSE06's own levels at 34 k-points. Near the edges the fit misses a point that is left out of it by about 1 meV, on average.", "The bands have a gap of 7.49 eV, against a gap of 6.32 eV in r²SCAN with spin–orbit coupling.", "The sums count the calculated bands' states within 1.2 eV of the band edges, with BoltzTraP2's limit on the Fermi function's argument (fd._FD_XMAX) set to 60. For the second set, our script finds the mean squared velocity at each energy in bins of 0.005 meV, on up to eight randomly shifted k-meshes.", "BoltzTraP2 interpolated the bands from 154 k-points that symmetry leaves distinct, and misses further points near the edges by about 1 meV. The crystal's lattice planes lie up to 12.2 Å apart, so each k-point near a band edge was put on a line of 12 across the zone, at right angles to those planes. As a check, the sums were repeated with lines of half as many, and with a Fourier series that is smoother from one line to the next, each time with other random shifts. That changes the given tables of Seebeck coefficients and conductivities by 4% or less, with a coefficient's size taken as at least 86 μV/K and at most 500. Any that it changes by over 5%, or doesn't give, is null, as is an axis's coefficient wherever its conductivity is. So is any mass or power factor that rests on one, or itself changes by over 10%, or whose best doping isn't settled."]}, "run_times": {"this_property": ["r²SCAN+SOC single point with band energies, 5 runs (60 atoms, 12 k-points): from 2.0 min (bands at 4 k-points) to 4.5 min (bands at 29 k-points) on 16 vCPUs (Intel Xeon), summing to 17 min.", "Gaussian-process model of a hybrid's correction to the bands, 3 runs: 1 s each on 4 vCPUs (AMD EPYC), summing to 3 s.", "HSE06+SOC single point with band energies, 5 runs (60 atoms, 6 k-points, bands at 6 k-points, light settings): 16 to 21 min each on 16 vCPUs (Intel Xeon), summing to 90 min.", "r²SCAN+SOC single point with band energies, 3 runs (60 atoms, 12 k-points): from 6.4 min to 7.2 min (both of those: bands at 33 k-points) on 16 vCPUs (Intel Xeon), summing to 20 min.", "BoltzTraP2, band interpolation and Boltzmann transport, 3 runs (60 atoms, 56 bands): from 25 s (154 irreducible k-points) to 33 s (100 irreducible k-points) on 4 vCPUs (AMD EPYC), summing to 90 s.", "Together these used 34 vCPU-hours."]}}